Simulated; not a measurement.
{"formula": "LiErIn2Cl6", "space_group": "P2_1/c", "property": "effective masses", "method": {"name": "r²SCAN+rVV10 without spin–orbit coupling or phonons, as the bare bands' conductivity masses, averaged over each edge's carriers at 300 K", "program": "Our DFT code and BoltzTraP2 26.3.1", "known_error": "We have no test with 4f electrons in the core, and in our tests against HSE06 with spin–orbit coupling, r²SCAN's mean masses were 8% off for the electrons of 12 semiconductors and 13% off for the holes of nine, which were mostly too light."}, "notes": ["A carrier's mass is the harmonic mean over directions.", "The distance to the next band is the least at one k-point, among the states within 0.1 eV of the edge.", "Spin–orbit coupling on its heavy atoms can change the masses markedly.", "Real 4f levels, which are left out, can lie within the gap, and then take the place of a band edge.", "Coordinates of k are in the reciprocal axes of the conventional cell.", "The remaining notes are on the crystal's structure and ground state.", "Er is calculated as trivalent, with its 4f electrons held in the core, so their moment and levels are left out. Its PAW file is pslibrary's, regenerated with an added f projector that was set by agreement with VASP.", "The gap in r²SCAN+rVV10 is usually too narrow, but the 4f levels that are left out, above all Pr's and Tb's, can really lie inside a wide gap, and make the real one narrower still."], "values": {"electron_mass_mₑ": 0.68, "electron_masses_by_direction_mₑ": {"at 7° from a": 0.57, "along b": 0.65, "at 7° from the normal to the ab plane": 0.89}, "electron_density_of_states_mass_mₑ": 1.4, "effective_density_of_conduction_states_at_300_K_per_cm3": 4e+19, "conduction_bottom_at": "zone-boundary point k = (0.5, 0.5, −0.5)", "distance_to_the_next_conduction_band_eV": 0.0, "hole_mass_mₑ": 1.8, "hole_masses_by_direction_mₑ": {"normal to the ab plane": 0.88, "along a": 3.2, "along b": 5.1}, "hole_density_of_states_mass_mₑ": 3.4, "effective_density_of_valence_states_at_300_K_per_cm3": 1.6e+20, "valence_top_at": "Γ", "distance_to_the_next_valence_band_eV": 0.0}, "structure": {"cell": {"a": 7.064, "b": 7.146, "c": 12.387, "beta": 124.63}, "sites": [["Li", "2a", 0, 0, 0], ["Er", "2d", 0.5, 0, 0.5], ["In", "4e", 0.2433, 0.0444, 0.7477], ["Cl", "4e", 0.1751, 0.2076, 0.4737], ["Cl", "4e", 0.2664, 0.7031, 0.4737], ["Cl", "4e", 0.3042, 0.0055, 0.2481]], "relaxed_in": "r²SCAN+rVV10", "starting_structure": "a calculated one from the Alexandria database"}, "ground_state": {"method": "r²SCAN+rVV10", "program": "our DFT code", "energy_above_hull_meV_per_atom": 12, "magnetic_order_without_4f_moments": "none"}, "notes_on_the_results": {"notes": ["Two bands meet at the conduction bottom, to within 5 meV."]}, "run_times": {"this_property": ["Our DFT code, r²SCAN+rVV10 single point with band energies, 6 runs (20 atoms, 24 k-points): from 6 s (bands at 33 k-points) to 61 s (bands at 320 k-points) on 16 vCPUs, summing to 2.7 min.", "BoltzTraP2, band interpolation and Boltzmann transport (20 atoms, 8 bands, 600 irreducible k-points): 11 s on 4 vCPUs (AMD EPYC).", "Together these used 44 vCPU-minutes."]}}